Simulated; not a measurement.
{"formula": "Mg8IrPd2", "space_group": "Immm", "property": "orbital make-up of the electronic states", "method": {"name": "r²SCAN, with Löwdin's projections of the states", "program": "our DFT code", "known_error": "In our tests on 61 crystals, our DFT code and VASP agreed within 0.05 eV on a centre and 1 point on a share nine times in ten, but another choice of orbitals often changes a share by 10 to 60% of itself, and typically moves a centre by 0.1 eV, or by 0.3 for an early metal's d and 0.7 for a metal's p."}, "notes": ["Our DFT code projects the states on free atoms' orbitals, made orthogonal by Löwdin's method, and our own script averages over energy, so counts and shares are approximate.", "A shell's centre is the mean energy of the middle 80% of its filled states, over all its element's atoms, and its marks are the means around their 10% and 90% points. Its count includes its share of the bonds, so a formally empty shell has one too.", "Energies are from the Fermi level, and states are counted down to −12 eV. A shell may have gaps between its marks, so its centre is a mean and needn't be a level. Weight in a distant band can pull a mark far out, and the centre too.", "Densities of states are of both spins, and are converged to about 5%, except beside narrow peaks and in dips. Those at the Fermi level are averaged over about 0.1 eV, so beside a steep edge they take in its tail.", "These states are calculated without spin–orbit coupling, which would split Ir 5d."], "caution": "Some of these results are doubtful; see the notes after them.", "values": {"filled_shells": {"Ir 5d": {"electrons_per_atom": 8.7, "centre_eV": -2.16, "lower_mark_eV": -3.3, "upper_mark_eV": -1.1}, "Pd 4d": {"electrons_per_atom": 9.7, "centre_eV": -3.28, "lower_mark_eV": -4.0, "upper_mark_eV": -2.4}}, "states_at_the_fermi_level_per_eV_per_atom": 0.36, "mean_states_per_eV_per_atom_in_ranges_from_the_fermi_level": {"−1.5 to 0 eV": 0.38, "−0.3 to 0 eV": 0.39, "0 to 0.3 eV": 0.3, "0 to 1.5 eV": 0.31}, "shares_at_the_fermi_level_percent": {"Ir 5d": 11, "Pd 4d": 5, "the rest": 83}, "states_at_the_fermi_level_per_eV_per_atom_of_its_element": {"Ir 5d": 0.45, "Pd 4d": 0.11}}, "structure": {"cell": {"a": 4.385, "b": 7.273, "c": 12.434}, "sites": [["Mg", "4g", 0, 0.3042, 0], ["Mg", "4i", 0, 0, 0.1409], ["Mg", "8l", 0, 0.2212, 0.3462], ["Ir", "2b", 0, 0.5, 0.5], ["Pd", "4j", 0.5, 0, 0.3048]], "relaxed_in": "r²SCAN", "starting_structure": "a calculated one from the Alexandria database"}, "ground_state": {"method": "r²SCAN", "program": "our DFT code", "energy_above_hull_meV_per_atom": 26, "magnetic_order": "none"}, "notes_on_the_results": {"notes": ["Within 1.5 eV of the Fermi level the density of states, per eV and atom and averaged over about 0.1 eV, is highest (0.44) at −1.35 eV. Within 1.5 eV of the Fermi level it is lowest (0.28) at +0.25 eV.", "The rest of the states lies in shells that aren't named, such as most elements' outer s, or in no orbital, as between the atoms. At the Fermi level it is so large that the named shells are a poor description. Most metals' empty p shells aren't projected on, so their neighbours' counts and shares take in part of that weight.", "The remaining notes are on the crystal's structure and ground state.", "The crystal's relaxation began in space group C2/m with 11 atoms in the primitive cell, and ended within 0.03 Å of the higher symmetry of space group Immm."]}, "run_times": {"this_property": ["Our DFT code, r²SCAN single point with density of states (11 atoms, 486 k-points, 2,816-point k-mesh for the density of states): 53 s on 16 vCPUs (AMD EPYC)."]}}